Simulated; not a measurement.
{"formula": "Ca8P5Cl", "space_group": "I-4", "property": "band gap", "method": {"name": "HSE06, without phonons or spin–orbit coupling, but for the values that name the coupling", "program": "dft", "known_error": "In our tests on 150 semiconductors to which it gave 1 to 4 eV, HSE06 missed the measured gap by 0.3 eV on average, and was up to about 1 eV too narrow in ionic ones."}, "values": {"band_gap_eV": 2.38, "gap_type": "direct", "valence_top_at": "Γ", "conduction_bottom_at": "Γ", "least_direct_gap_eV": 2.38, "band_gap_with_spin_orbit_eV": 2.36}, "structure": {"cell": {"a": 8.742, "c": 8.741}, "sites": [["Ca", "8g", 0.0705, 0.1719, 0.3069], ["Ca", "8g", 0.0707, 0.3093, 0.9288], ["P", "2a", 0, 0, 0], ["P", "8g", 0.1335, 0.2488, 0.6186], ["Cl", "2c", 0, 0.5, 0.25]], "relaxed_in": "r²SCAN", "starting_structure": "a calculated one from the Alexandria database"}, "ground_state": {"method": "r²SCAN", "program": "dft", "energy_above_hull_meV_per_atom": 0, "band_gap_eV": 1.98, "magnetic_order": "none"}, "notes_on_the_results": {"notes": ["The gap with spin–orbit coupling is HSE06's, less the 0.02 eV that the coupling takes from the gap in r²SCAN on this structure."]}, "run_times": {"this_property": ["HSE06 single point with band energies (14 atoms, 3×3×3 k-mesh, bands at 4 k-points): 32 s on 16 vCPUs (AMD EPYC).", "r²SCAN+SOC single point with band energies (14 atoms, 3×3×3 k-mesh, with a search for the band edges over many further k-points): 26 s on 16 vCPUs (AMD EPYC).", "Together these used 15 vCPU-minutes.", "Of these, the runs added for a study of the band edges with spin–orbit coupling (methods run: r²SCAN+SOC) used 6.9 vCPU-minutes.", "A calculation may also rest on runs that weren't added for it."]}}